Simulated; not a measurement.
{"material": "HfO2 with Ba on 6.25% of the cation sites and compensating vacancies on 3.12% of the O sites, as a (111) film at +2% biaxial strain", "wanted": "its permittivity, stiffness and piezoelectric constants", "series": ["HfO2 with n Ba on cation sites and n anion vacancies, in a cell of 32 formula units, as a (111) film at +2% strain: the number n changes", "Fluorite oxides with 2 Ba on cation sites and 2 anion vacancies, in a cell of 32 formula units, as a (111) film at +2% strain: the host changes", "HfO2 with 2 X on cation sites and 2 anion vacancies, in a cell of 32 formula units, as a (111) film at +2% strain: the element X changes", "HfO2 with 2 Ba on cation sites and 2 anion vacancies, in a cell of 32 formula units, as a (111) film: the strain changes"], "method": "Plane-wave PAW DFT in our DFT code, at 0 K, in a neutral periodic cell of 32 formula units, Hf30Ba2O62, with a smooth cutoff centred at 570 eV (510 in HSE06). Structures were searched with the learned potential PET-MAD, and relaxed on the forces of r²SCAN+rVV10. The cations are in one fixed quasi-random arrangement. Vacancies and guest anions are on the lowest sites that a search of each stress-free phase found. The search for the tetragonal phase leans against forms in which Hf and Zr lose their eighth bond, so such a form can lie lower. The film is a bulk cell with no surfaces, whose plane is held at this strain from the same composition's stress-free polar phase (positive is tensile). It can stretch and shear out of that plane. The other phases are clamped to that plane, each in the lowest of the orientations that fit it best. One that wasn't found may last in an orientation that fits less well. Values in r²SCAN, PBEsol and LDA are each relaxed again in that functional, on its own lattice. Gaps are between the last filled and the first empty level on four k-points that include Γ, after a search for lower electronic states, and HSE06's are on the r²SCAN+rVV10 structures. Optical permittivities and Born charges are by perturbation theory, on k-points that our DFT code refines. The ions' harmonic response, the stiffness and the Berry phases are by finite differences on the k-point (¼, ¼, ¼).", "definitions": "Permittivities are relative and at fixed strain, stiffnesses are at fixed field, and piezoelectric constants are the proper ones. All are those of one domain, with no part from moving walls, hopping defects or a change of phase. Axes 1, 2 and 3 are x, y and z, which lie along or near each cell's a, b and c. In the polar phase a is the long axis, and c points along the polarisation as counted from the fluorite structure. The tetragonal phase has a cell like the fluorite's, and its fourfold axis is that of its largest shift, which is usually a. d33f is along the normal of the film, with the plane across it clamped. A mean is a third of the trace. Stiffnesses are the slopes of the stress in the strained state, and C13 is that of σ3. The effective polar frequency is that at which one vibration with all the Born charges' strength would give the ions' part of the permittivity. The shifts are means along axis 3, for a field or a strain along it, and linearity is tested only there. Coordinations are Hoppe's effective ones.", "known_errors": ["Mean errors of r²SCAN+rVV10 against measurements at room temperature, with marks that were set beforehand: monoclinic and polar fluorites' static permittivity, 17% on 4 values (mark 25%); bulk yttria-stabilised zirconia's static permittivity, 21% on 4 values (mark 20%) and 44% on 1 change with doping, which misses; doped tetragonal and cubic films' static permittivity, 41% on 6 values (mark 25%), which misses; yttria-stabilised zirconia's optical permittivity, 9% on 1 value (mark 10%).", "For HfO2 and its alloys alone, the sizes were off by these amounts: static permittivity −31 to +145% (8 values).", "For ZrO2 and its alloys alone, the sizes were off by these amounts: static permittivity −11 to +27% (6 values); optical permittivity +9% (1 value).", "Laboratories differ by up to about half on these permittivities. Stiffnesses, piezoelectric constants, strained films and uncompensated vacancies weren't checked against measurements.", "Against denser k-meshes, in one or two doped cells, the semilocal permittivities, stiffnesses and e33 moved by 0.2% at most, and the shears' e by under 2%, but the one k-point splits tetragonal HfO2's two equal principal values by up to 6%.", "In 16 polar cells VASP, along our DFT code's patterns of shifts, differed on average by 2.9% in the ions' part of ε33, 3.7% in e33 and 0.6% in C33.", "In 3 doped hafnias, the standard deviation between two or three quasi-random arrangements was 0 to 2% in the monoclinic phase's mean static permittivity, 1 to 5% in the polar one's, 18 to 39% in the tetragonal one's and 7 to 43% in e33.", "In 5 doped zirconias, the standard deviation between two or three quasi-random arrangements was 0 to 1% in the monoclinic phase's mean static permittivity, 1 to 10% in the polar one's, 2 to 7% in the tetragonal one's and 3 to 32% in e33."], "doubts": ["Some of these results are doubtful; see the notes after them."], "phases": {"polar orthorhombic (Pca2₁)": {"mean_static_permittivity": {"r²SCAN+rVV10": 27.4, "r²SCAN": 33.3, "PBEsol": 32.4, "LDA": 28.0}, "static_permittivity_normal_to_the_film": {"r²SCAN+rVV10": 26.9, "r²SCAN": 31.1, "PBEsol": 29.6, "LDA": 25.7}, "static_permittivity_11_22_33": {"r²SCAN+rVV10": [21.7, 25.9, 34.5], "r²SCAN": [22.2, 28.5, 49.3], "PBEsol": [23.3, 29.0, 45.0], "LDA": [22.0, 26.8, 35.2]}, "mean_optical_permittivity": {"r²SCAN+rVV10": 4.66, "r²SCAN": 4.62, "PBEsol": 5.05, "LDA": 5.09}, "e33_C_per_m2": {"r²SCAN+rVV10": -1.3, "r²SCAN": -2.66, "PBEsol": -2.12, "LDA": -1.47}, "e31_C_per_m2": {"r²SCAN+rVV10": -1.59, "r²SCAN": -3.09, "PBEsol": -2.06, "LDA": -0.95}, "e32_C_per_m2": {"r²SCAN+rVV10": -2.06, "r²SCAN": -3.9, "PBEsol": -2.78, "LDA": -1.73}, "e15_C_per_m2": {"r²SCAN+rVV10": -0.07, "r²SCAN": -0.42, "PBEsol": -0.33, "LDA": -0.06}, "e24_C_per_m2": {"r²SCAN+rVV10": 0.44, "r²SCAN": 0.31, "PBEsol": 0.44, "LDA": 0.51}, "d33f_pm_per_V": {"r²SCAN+rVV10": 2.96, "r²SCAN": 5.2, "PBEsol": 2.5, "LDA": 0.96}, "C11_C22_C33_GPa": {"r²SCAN+rVV10": [281, 344, 365], "r²SCAN": [221, 308, 343], "PBEsol": [262, 319, 340], "LDA": [319, 353, 364]}, "C23_C13_C12_GPa": {"r²SCAN+rVV10": [108, 86, 99], "r²SCAN": [83, 55, 62], "PBEsol": [93, 76, 86], "LDA": [111, 102, 116]}, "C44_C55_C66_GPa": {"r²SCAN+rVV10": [78, 44, 66], "r²SCAN": [72, -15, 47], "PBEsol": [72, 21, 54], "LDA": [80, 53, 73]}, "gap_eV": {"r²SCAN+rVV10": 4.44, "r²SCAN": 4.48, "PBEsol": 3.96, "LDA": 3.97, "HSE06": 5.54}, "lattice_constants_A": {"r²SCAN+rVV10": [5.28, 5.06, 5.141], "r²SCAN": [5.296, 5.08, 5.157], "PBEsol": [5.268, 5.064, 5.141], "LDA": [5.218, 5.018, 5.094]}, "what_explains_them_in_r²SCAN+rVV10": {"angles_deg": [91.3, 91.9, 91.8], "volume_per_cation_site_A3": 34.3, "density_g_per_cm3": 10.018, "by_element": {"Ba": {"coordination": 7.3, "bond_A": 2.638, "bader_charge_e": 1.54, "mean_born_charge_e": 2.82, "shift_against_O_pm_per_MV_per_cm": 0.59, "shift_against_O_pm_per_percent_of_strain": -1.09}, "Hf": {"coordination": 6.4, "bond_A": 2.128, "bader_charge_e": 2.72, "mean_born_charge_e": 5.16, "shift_against_O_pm_per_MV_per_cm": 1.4, "shift_against_O_pm_per_percent_of_strain": -0.89}, "O": {"coordination": 3.2, "bond_A": 2.131, "bader_charge_e": -1.37, "mean_born_charge_e": -2.59}}, "mean_stress_in_the_plane_GPa": 3.1, "anions'_mean_polar_shift_A": 0.216, "vacancies'_and_guest_anions'_sites": [{"what": "anion vacancy", "bonded_sites": ["Ba", "Hf", "Hf"], "nearest_dopant_A": 2.1, "nearest_vacancy_A": 7.1}, {"what": "anion vacancy", "bonded_sites": ["Ba", "Hf", "Hf"], "nearest_dopant_A": 2.0, "nearest_vacancy_A": 7.1}], "effective_polar_frequency_per_cm": 254, "ions'_part_of_the_permittivity_33": {"linear": 29.9, "between fields of ±1 MV/cm": 31.0}, "with_the_ions_clamped": {"e33_C_per_m2": 0.42, "C33_GPa": 430}, "ions'_part_of_e33_C_per_m2": {"linear": -1.72, "between strains of ±0.5%": -1.74}}}, "tetragonal (P4₂/nmc)": {"orientation": "It has its fourfold axis at about 55° to the film's normal.", "mean_static_permittivity": {"r²SCAN+rVV10": 27.8, "r²SCAN": 29.2, "PBEsol": 28.9, "LDA": 27.1}, "static_permittivity_normal_to_the_film": {"r²SCAN+rVV10": 23.9, "r²SCAN": 25.0, "PBEsol": 25.0, "LDA": 23.8}, "static_permittivity's_principal_values": {"r²SCAN+rVV10": [21.8, 28.6, 33.0], "r²SCAN": [22.7, 28.7, 36.1], "PBEsol": [22.6, 29.6, 34.6], "LDA": [21.7, 28.4, 31.2]}, "mean_optical_permittivity": {"r²SCAN+rVV10": 4.63, "r²SCAN": 4.6, "PBEsol": 5.02, "LDA": 5.06}, "gap_eV": {"r²SCAN+rVV10": 4.57, "r²SCAN": 4.59, "PBEsol": 4.05, "LDA": 4.02, "HSE06": 5.74}, "lattice_constants_A": {"r²SCAN+rVV10": [5.267, 5.127, 5.133], "r²SCAN": [5.288, 5.144, 5.144], "PBEsol": [5.26, 5.127, 5.132], "LDA": [5.208, 5.08, 5.09]}, "share_of_Hf_and_Zr_with_eight_bonds_of_those_that_vacancies_allow": {"r²SCAN+rVV10": 0.18, "r²SCAN": 0.13, "PBEsol": 0.13, "LDA": 0.18}, "what_explains_them_in_r²SCAN+rVV10": {"angles_deg": [90.7, 92.1, 91.2], "volume_per_cation_site_A3": 34.62, "density_g_per_cm3": 9.925, "by_element": {"Ba": {"coordination": 7.3, "bond_A": 2.626, "bader_charge_e": 1.55, "mean_born_charge_e": 2.83, "shift_against_O_pm_per_MV_per_cm": 1.03}, "Hf": {"coordination": 6.4, "bond_A": 2.132, "bader_charge_e": 2.73, "mean_born_charge_e": 5.16, "shift_against_O_pm_per_MV_per_cm": 1.14}, "O": {"coordination": 3.2, "bond_A": 2.138, "bader_charge_e": -1.37, "mean_born_charge_e": -2.59}}, "mean_stress_in_the_plane_GPa": 4.9, "anions'_mean_tetragonal_shift_along_a_b_c_A": [0.28, 0.02, 0.05], "vacancies'_and_guest_anions'_sites": [{"what": "anion vacancy", "bonded_sites": ["Ba", "Hf", "Hf", "Hf"], "nearest_dopant_A": 2.1, "nearest_vacancy_A": 5.7}, {"what": "anion vacancy", "bonded_sites": ["Ba", "Hf", "Hf", "Hf"], "nearest_dopant_A": 2.1, "nearest_vacancy_A": 5.7}], "effective_polar_frequency_per_cm": 250, "ions'_part_of_the_permittivity_33": {"linear": 26.6, "between fields of ±1 MV/cm": 26.8}}}, "monoclinic (P2₁/c)": {"orientation": "It has its long axis (when stress-free) at about 55° to the film's normal, its twofold axis at about 55° to the film's normal and the normal within its acute angle.", "mean_static_permittivity": {"r²SCAN+rVV10": 26.4, "r²SCAN": 25.8, "PBEsol": 26.7, "LDA": 31.2}, "static_permittivity_normal_to_the_film": {"r²SCAN+rVV10": 22.1, "r²SCAN": 20.7, "PBEsol": 22.3, "LDA": 31.5}, "static_permittivity's_principal_values": {"r²SCAN+rVV10": [18.0, 23.4, 37.8], "r²SCAN": [18.0, 23.2, 36.2], "PBEsol": [19.1, 24.1, 37.0], "LDA": [19.9, 25.7, 47.9]}, "mean_optical_permittivity": {"r²SCAN+rVV10": 4.49, "r²SCAN": 4.44, "PBEsol": 4.86, "LDA": 4.92}, "gap_eV": {"r²SCAN+rVV10": 4.48, "r²SCAN": 4.45, "PBEsol": 3.93, "LDA": 3.9, "HSE06": 5.56}, "lattice_constants_A": {"r²SCAN+rVV10": [5.102, 5.203, 5.432], "r²SCAN": [5.111, 5.23, 5.461], "PBEsol": [5.1, 5.209, 5.433], "LDA": [5.067, 5.145, 5.353]}, "what_explains_them_in_r²SCAN+rVV10": {"angles_deg": [86.6, 90.6, 92.2], "volume_per_cation_site_A3": 35.96, "density_g_per_cm3": 9.555, "by_element": {"Ba": {"coordination": 7.0, "bond_A": 2.669, "bader_charge_e": 1.56, "mean_born_charge_e": 2.8, "shift_against_O_pm_per_MV_per_cm": 0.75}, "Hf": {"coordination": 5.9, "bond_A": 2.106, "bader_charge_e": 2.72, "mean_born_charge_e": 5.14, "shift_against_O_pm_per_MV_per_cm": 0.63}, "O": {"coordination": 3.0, "bond_A": 2.109, "bader_charge_e": -1.37, "mean_born_charge_e": -2.58}}, "mean_stress_in_the_plane_GPa": 4.8, "vacancies'_and_guest_anions'_sites": [{"what": "anion vacancy", "bonded_sites": ["Ba", "Hf", "Hf"], "nearest_dopant_A": 2.0, "nearest_vacancy_A": 6.0}, {"what": "anion vacancy", "bonded_sites": ["Ba", "Hf", "Hf"], "nearest_dopant_A": 2.0, "nearest_vacancy_A": 6.0}], "effective_polar_frequency_per_cm": 256, "ions'_part_of_the_permittivity_33": {"linear": 15.0, "between fields of ±1 MV/cm": 15.0}}}}, "changes": {"from": "HfO2 with Ba on 6.25% of the cation sites and compensating vacancies on 3.12% of the O sites, as a (111) film at 0% biaxial strain", "the polar phase's static permittivity normal to the film": {"r²SCAN+rVV10": 4.7, "r²SCAN": 7.8, "PBEsol": 5.8, "LDA": 3.4, "methods_agree_on_the_sign": "yes"}, "the polar phase's e33, in C/m²": {"r²SCAN+rVV10": 0.2, "r²SCAN": -1.29, "PBEsol": -0.67, "LDA": 0.17, "methods_agree_on_the_sign": "no"}, "the polar phase's d33 with its plane clamped, in pm/V": {"r²SCAN+rVV10": 6.83, "r²SCAN": 9.99, "PBEsol": 6.67, "LDA": 4.31, "methods_agree_on_the_sign": "yes"}, "the tetragonal phase's static permittivity normal to the film, with its fourfold axis at about 55° to the film's normal": {"r²SCAN+rVV10": -4.5, "r²SCAN": -4.2, "PBEsol": -4.9, "LDA": -4.4, "methods_agree_on_the_sign": "yes", "note": "In at least one method the other case's tetragonal cell is far from its pure phase."}, "the monoclinic phase's static permittivity normal to the film, with its long axis (when stress-free) at about 55° to the film's normal, its twofold axis at about 55° to the film's normal and the normal within its acute angle": {"r²SCAN+rVV10": 1.0, "r²SCAN": 0.7, "PBEsol": 1.3, "LDA": 3.4, "methods_agree_on_the_sign": "yes", "note": "In at least one method the other case's monoclinic cell is far from its pure phase."}}, "r²SCAN+rVV10_structure_of_the_polar_phase": {"cell_A": [[10.559, -0.11, -0.131], [-0.208, 10.117, -0.131], [-0.208, -0.11, 10.28]], "fractional_positions": {"Ba": "0.0071 0.0264 0.0076; 0.7385 0.5201 0.7622", "Hf": "0.9806 0.9865 0.5144; 0.0252 0.7545 0.7579; 0.0232 0.7509 0.2505; 0.9877 0.4808 0.0000; 0.9798 0.4924 0.5034; 0.0112 0.2596 0.7445; 0.9931 0.2619 0.2674; 0.7698 0.9700 0.7465; 0.7683 0.9953 0.2675; 0.7536 0.7639 0.0193; 0.7358 0.7543 0.4914; 0.7659 0.4923 0.2522; 0.7308 0.2478 0.0079; 0.7308 0.2501 0.5097; 0.5213 0.9792 0.9774; 0.4898 0.9907 0.4945; 0.4908 0.7513 0.7225; 0.5147 0.7548 0.2380; 0.4927 0.4831 0.9994; 0.4828 0.4885 0.4910; 0.4858 0.2550 0.7279; 0.5117 0.2559 0.2495; 0.2670 0.9952 0.7601; 0.2627 0.9966 0.2546; 0.2508 0.7601 0.0032; 0.2311 0.7656 0.5020; 0.2648 0.4963 0.7469; 0.2596 0.4958 0.2417; 0.2466 0.2666 0.9909; 0.2261 0.2585 0.4963", "O": "0.8655 0.8359 0.8730; 0.8834 0.8381 0.6295; 0.8646 0.8567 0.3835; 0.8869 0.8489 0.1430; 0.9589 0.5891 0.8339; 0.8200 0.5885 0.5375; 0.9356 0.5868 0.3176; 0.8187 0.5850 0.0561; 0.8780 0.3162 0.8927; 0.8822 0.3491 0.6224; 0.8554 0.3512 0.3779; 0.8863 0.3704 0.1367; 0.9312 0.0795 0.7733; 0.8067 0.0732 0.5609; 0.9326 0.0910 0.3444; 0.8248 0.1271 0.1297; 0.6217 0.8272 0.8656; 0.6274 0.8791 0.6208; 0.6096 0.8895 0.3716; 0.6493 0.8978 0.1225; 0.5821 0.6429 0.5786; 0.6827 0.6629 0.3098; 0.5787 0.6532 0.0707; 0.5980 0.3431 0.8791; 0.6088 0.3723 0.6094; 0.6124 0.3978 0.3682; 0.6360 0.3892 0.1230; 0.6883 0.0790 0.8901; 0.5814 0.1330 0.6068; 0.6654 0.1505 0.3420; 0.5559 0.1456 0.0911; 0.3775 0.8562 0.8684; 0.3791 0.8782 0.6196; 0.3624 0.8572 0.3727; 0.4019 0.8721 0.1158; 0.4654 0.5830 0.8231; 0.3379 0.6213 0.5946; 0.4305 0.5949 0.3212; 0.3320 0.5911 0.0747; 0.3598 0.3648 0.8649; 0.3725 0.3732 0.6148; 0.3532 0.3632 0.3669; 0.3879 0.3565 0.1195; 0.4287 0.1001 0.8440; 0.3289 0.1212 0.6008; 0.4210 0.1039 0.3410; 0.2632 0.0995 0.0855; 0.1376 0.8811 0.8762; 0.1349 0.8989 0.6294; 0.1118 0.8908 0.3826; 0.1543 0.8633 0.1409; 0.2012 0.6569 0.8291; 0.0765 0.6554 0.5818; 0.1856 0.6489 0.3388; 0.0902 0.6282 0.0937; 0.1212 0.3937 0.8770; 0.1324 0.3966 0.6258; 0.1048 0.3935 0.3768; 0.1280 0.3504 0.1240; 0.1714 0.1529 0.8328; 0.0703 0.1613 0.5697; 0.1687 0.1537 0.3253"}}, "notes_on_the_results": {"doubts": ["In r²SCAN and PBEsol the polar cell lies 26 to 28% of the way from the pure phase to the tetragonal phase, so its piezoelectric constants can be far from an undistorted one's.", "The methods disagree widely on the polar phase's e33, in C/m²: from -2.66 to -1.3.", "In every method the tetragonal cell has distorted with the cell's own period, and only 13 to 18% of the Hf and Zr that could have eight bonds keep them. That can halve its permittivity.", "In every method the monoclinic cell lies 29 to 42% of the way from the pure phase to the polar phase or the tetragonal phase, so its permittivity can be far from an undistorted one's."]}, "run_times": ["one phase's search with PET-MAD, and its r²SCAN+rVV10 relaxations in our DFT code, 3 runs (94 atoms): 995 to 1,939 s each on 4 vCPUs (AMD EPYC).", "one phase's search with PET-MAD, and its r²SCAN+rVV10 relaxations in our DFT code, 3 runs (94 atoms): 2,187 to 3,590 s each on 8 vCPUs (AMD EPYC).", "one phase's r²SCAN+rVV10 relaxations in our DFT code as a clamped film, with starts and steps from PET-MAD, 3 runs (94 atoms): 435 to 1,336 s each on 8 vCPUs (AMD EPYC, Intel Xeon).", "r²SCAN+rVV10 relaxations and responses to fields and strains, for 3 phases, in our DFT code (94 atoms): 8,200 s on 16 vCPUs (AMD EPYC 9755).", "the phases relaxed again in r²SCAN, in our DFT code, with steps from PET-MAD (94 atoms): 492 s on 8 vCPUs (Intel Xeon).", "r²SCAN relaxations and responses to fields and strains, for 3 phases, in our DFT code (94 atoms): 1,949 s on 16 vCPUs (AMD EPYC).", "the phases relaxed again in PBEsol, in our DFT code, with steps from PET-MAD (94 atoms): 486 s on 8 vCPUs (Intel Xeon).", "PBEsol relaxations and responses to fields and strains, for 3 phases, in our DFT code (94 atoms): 1,802 s on 16 vCPUs (AMD EPYC).", "the phases relaxed again in LDA, in our DFT code, with steps from PET-MAD (94 atoms): 222 s on 8 vCPUs (AMD EPYC).", "LDA relaxations and responses to fields and strains, for 3 phases, in our DFT code (94 atoms): 1,801 s on 16 vCPUs (Intel Xeon).", "HSE06 single points in our DFT code, with a search for lower electronic states (94 atoms): 31 s on one H100."]}